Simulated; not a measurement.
{"material": "amorphous B₅₁N₄₁H₈ at 2.849 g/cm³", "nominal_atomic_percent": {"B": 51.0, "H": 8.0, "N": 41.0}, "how_its_cells_were_made": "Learned potentials (NEPs) cooled 6 melts of about 105 atoms (starting temperature 4000 K) at 35 to 560 K/ps, at the stated density. Of several coolings of each, the amorphous one of lowest energy was annealed by the learned potential PET-MAD. The amorphous ones were 3 from NEP89. VASP, in r²SCAN+rVV10 without spin, then relaxed each glass's atoms at 0 K. Springs hindered gas molecules from forming while it was hot. The density is an input. So fast a quench leaves far more dangling bonds than a real film has, and the composition may really crystallise or unmix.", "cell": "Number 3 of 3. One cell's values scatter about the glass's.", "atoms_in_the_cell": {"B": 53, "H": 8, "N": 43}, "structure": {"method": "A learned potential's quench, last relaxed in r²SCAN+rVV10 by our DFT code.", "cubic_cell_side_angstrom": 8.835, "positions_angstrom": {"B": [[6.75, 4.94, 6.29], [8.7, 7.85, 3.58], [3.82, 5.21, 7.94], [1.94, 4.09, 8.63], [4.44, 7.2, 6.01], [5.46, 2.27, 5.5], [0.32, 3.12, 1.68], [4.19, 3.1, 0.73], [7.86, 5.21, 3.84], [4.68, 6.59, 1.32], [5.53, 8.69, 0.55], [8.26, 7.14, 6.5], [3.88, 8.76, 0.35], [2.54, 1.29, 7.56], [0.47, 5.02, 5.33], [5.17, 8.58, 3.04], [8.47, 4.4, 8.25], [4.73, 8.52, 5.01], [6.35, 2.88, 8.12], [0.14, 2.05, 7.66], [7.13, 0.63, 4.66], [3.61, 1.22, 1.87], [1.47, 0.75, 0.76], [2.49, 8.58, 3.45], [7.33, 0.43, 7.69], [5.24, 4.86, 5.5], [7.04, 7.1, 2.01], [1.88, 6.92, 5.07], [1.81, 6.86, 7.23], [3.91, 3.24, 7.08], [1.54, 4.3, 1.4], [6.42, 7.0, 4.68], [6.31, 5.46, 8.76], [5.47, 4.38, 3.2], [2.58, 8.72, 1.61], [7.83, 2.99, 2.95], [0.91, 8.33, 7.75], [4.05, 6.43, 3.83], [0.73, 1.03, 4.96], [8.23, 0.85, 1.99], [1.6, 6.0, 3.22], [4.27, 2.63, 3.14], [4.84, 0.97, 7.14], [4.82, 3.43, 4.4], [2.88, 4.75, 5.34], [5.72, 7.45, 6.93], [3.12, 1.53, 5.31], [1.4, 3.1, 6.41], [7.5, 4.76, 1.57], [0.86, 3.72, 3.09], [7.94, 2.83, 5.31], [5.95, 1.77, 1.69], [2.39, 6.38, 0.68]], "H": [[0.13, 7.81, 1.38], [1.6, 3.02, 3.66], [6.27, 0.79, 0.82], [8.84, 5.54, 8.16], [1.24, 1.54, 2.55], [2.84, 8.37, 6.31], [8.37, 2.74, 4.04], [3.72, 5.0, 2.32]], "N": [[7.57, 1.79, 8.03], [3.9, 7.99, 3.69], [4.56, 5.55, 2.55], [6.09, 8.47, 4.32], [3.45, 3.7, 8.46], [3.98, 4.63, 6.39], [8.23, 8.2, 1.97], [7.49, 6.66, 3.64], [3.63, 0.59, 7.92], [2.37, 5.75, 8.18], [2.74, 5.81, 4.31], [8.31, 3.92, 0.83], [4.87, 1.19, 2.63], [7.88, 4.42, 5.39], [3.31, 7.48, 0.98], [8.4, 8.26, 7.4], [4.95, 5.85, 8.79], [5.59, 2.81, 0.68], [6.84, 1.86, 5.26], [6.91, 6.74, 6.21], [2.11, 0.86, 4.52], [6.93, 4.42, 7.79], [8.5, 0.21, 4.44], [7.02, 4.3, 2.93], [0.8, 3.43, 7.79], [1.83, 5.67, 1.77], [5.24, 2.48, 7.09], [5.96, 8.73, 7.71], [4.46, 1.0, 5.58], [1.35, 7.46, 3.68], [5.68, 7.72, 1.76], [5.07, 6.25, 4.88], [2.71, 2.32, 6.54], [3.4, 2.71, 1.9], [1.64, 4.26, 5.66], [2.86, 7.38, 6.17], [7.26, 1.75, 2.39], [1.21, 0.96, 8.15], [0.34, 2.12, 5.92], [7.16, 6.0, 1.03], [0.66, 6.45, 5.99], [0.69, 1.59, 1.68], [0.5, 5.05, 3.69]]}}, "density": {"method": "It's an input.", "g_per_cm3": 2.85}, "pressure": {"method": "The static pressure at that density, in r²SCAN+rVV10 by our DFT code.", "known_error": "It was within 1.5 GPa of VASP's in 19 films. It depends on the quench, and isn't a prediction of a deposited film's stress.", "gpa": 6.0}, "thermal_conductivity": {"method": "Calculated by the harmonic theory of Allen and Feldman, in r²SCAN+rVV10 without spin, by our plane-wave PAW DFT code. That relaxed the cell's atoms again at its volume, to 0.003 eV/Å, and found its force constants by perturbation theory, at 500 eV and the k-point (¼, ¼, ¼). They were interpolated to 4×4×4 wavevectors, with the long-ranged forces of the Born charges. A mode's diffusivity sums its couplings to the others by the heat flux, and we gave that sum's delta function a Gaussian's standard deviation of 2.5 meV, which is four spacings of the lower half of the modes. The modes have Bose–Einstein statistics, and the structure is frozen at every temperature. Anharmonicity, the long free paths of sound waves, any electrons' heat and a film's interfaces are left out.", "known_error": "It failed its check, and can read far too low. For 17 films of silicon nitride, silicon and carbon at room temperature, it gave a median 0.7 of the measured value, and 0.4 to 1.0 for eight in ten. It told them apart no better than one constant does. Hydrogenated silicon came out at a third of the measured value, and a bulk diamond-like carbon at under a tenth. Three carbon films read 0.8 to 1.5 at room temperature, and 0.4 to 0.9 at 100 K.", "cautions": ["Some of these results are doubtful; see the notes after them."], "at_300_k_w_per_m_k": 1.99, "along_x_y_and_z_at_300_k_w_per_m_k": [2.4, 1.98, 1.6], "by_temperature_w_per_m_k": {"100 K": 0.47, "150 K": 0.885, "200 K": 1.3, "250 K": 1.68, "300 K": 1.99, "400 K": 2.46, "500 K": 2.77, "600 K": 2.97}, "notes_on_the_results": {"cautions": ["In this cell, halving or doubling the Gaussian changes the value at 300 K by 12%.", "In this cell, halving or doubling the Gaussian changes the value at 100 K by 37%."]}}, "dielectric_response": {"method": "Perturbation theory in r²SCAN+rVV10 by our DFT code, on a shifted 2×2×2 mesh, with the ions' part from the harmonic modes at Γ. One soft mode can dominate that part in a cell.", "known_error": "These weren't checked against measurements, and defect levels in a quenched cell's gap can inflate them. In 16 cells the electronic constant was a median 7% above that of a method in VASP, and the static one 11%.", "electronic_dielectric_constant": 5.48, "static_dielectric_constant": 9.14, "mean_born_charges_e": {"B": 1.73, "H": -0.02, "N": -2.13}}, "notes_on_the_results": {"remarks": ["3 of the 6 melts ended with crystallites or stacked layers, and are left out."]}, "run_times": ["r²SCAN+rVV10 relaxation, perturbation theory with a field and Allen–Feldman sums in our DFT code (104 atoms): 359 s on 16 vCPUs (AMD EPYC)."]}